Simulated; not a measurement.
{"material": "amorphous Fe₇₄B₂₀P₆", "nominal_atomic_percent": {"B": 20.0, "Fe": 74.0, "P": 6.0}, "how_its_cells_were_made": "The learned potential PET-OMat-S 1.0 cooled 4 melts of about 100 atoms (starting temperature 2300 to 2500 K) at 63 to 67 K/ps, with its pressure corrected to DFT's, to 45% of their starting temperature, and then to 300 K in a few ps. VASP, in r²SCAN at one k-point, with collinear spin from a ferromagnetic start, then relaxed each glass's atoms and volume at 0 K. So fast a quench leaves more disorder than a real glass has, and the composition may really crystallise or unmix.", "cell": "Number 2 of 4. One cell's values scatter about the glass's.", "atoms_in_the_cell": {"B": 20, "Fe": 74, "P": 6}, "structure": {"method": "A learned potential's quench, relaxed in r²SCAN by VASP.", "cubic_cell_side_angstrom": 10.182, "positions_angstrom": {"B": [[2.87, 4.6, 3.49], [1.72, 8.41, 7.73], [2.08, 5.9, 4.74], [9.86, 0.29, 5.72], [3.94, 1.48, 9.1], [5.85, 1.55, 5.42], [6.63, 4.55, 3.02], [9.91, 5.57, 2.69], [9.47, 1.1, 4.25], [1.91, 2.33, 1.5], [9.98, 0.54, 2.55], [3.03, 9.94, 5.19], [6.0, 4.32, 10.05], [6.3, 4.8, 4.69], [7.32, 4.05, 6.0], [6.78, 0.41, 8.47], [7.82, 2.26, 0.84], [5.43, 7.8, 9.17], [0.45, 0.76, 9.77], [9.0, 6.61, 5.85]], "Fe": [[1.96, 2.35, 9.7], [2.62, 6.66, 6.71], [2.78, 2.15, 7.46], [1.05, 7.94, 0.56], [8.63, 3.82, 2.3], [0.51, 5.61, 6.31], [3.14, 7.59, 8.96], [5.07, 0.98, 7.37], [5.48, 1.25, 3.24], [0.06, 9.19, 8.8], [6.29, 4.28, 7.97], [6.33, 8.77, 7.33], [1.62, 10.16, 6.66], [0.73, 4.44, 4.1], [3.47, 8.02, 1.01], [6.13, 2.2, 9.43], [1.19, 0.02, 4.16], [2.4, 10.1, 9.12], [6.91, 6.12, 6.27], [8.56, 7.23, 2.21], [0.2, 4.04, 9.12], [4.26, 5.81, 4.78], [9.14, 3.0, 5.5], [7.81, 8.16, 5.21], [8.43, 5.29, 4.34], [4.94, 9.79, 9.48], [7.01, 6.32, 9.11], [7.12, 2.85, 4.26], [0.33, 2.36, 3.06], [3.52, 3.77, 1.38], [8.49, 9.95, 7.22], [2.68, 2.46, 3.35], [6.06, 7.77, 1.05], [6.92, 9.17, 2.96], [1.14, 2.02, 5.36], [2.13, 6.35, 2.65], [2.52, 8.02, 4.77], [2.25, 4.74, 8.24], [9.93, 2.29, 0.77], [8.61, 7.42, 7.67], [2.25, 5.7, 0.22], [5.28, 3.42, 5.92], [3.33, 10.14, 3.16], [8.02, 3.83, 9.79], [0.65, 6.67, 8.58], [7.3, 2.13, 7.07], [9.23, 9.18, 3.62], [2.69, 4.02, 5.6], [1.47, 0.33, 1.36], [3.75, 9.04, 7.0], [3.72, 1.62, 5.3], [8.7, 4.8, 7.4], [3.91, 1.42, 1.0], [0.18, 8.27, 6.21], [8.08, 1.28, 2.63], [4.7, 5.89, 9.85], [6.51, 6.68, 3.58], [4.96, 6.75, 7.48], [8.49, 1.16, 9.35], [6.07, 3.08, 1.58], [7.6, 0.49, 5.05], [4.73, 3.62, 3.67], [4.15, 3.53, 9.26], [9.11, 9.7, 0.98], [6.69, 0.48, 0.84], [0.14, 1.45, 7.82], [4.55, 5.79, 2.14], [5.13, 9.82, 5.07], [9.63, 5.52, 0.59], [4.5, 7.98, 3.3], [1.16, 4.23, 1.73], [7.0, 5.54, 1.27], [7.43, 8.89, 9.43], [0.15, 6.99, 4.17]], "P": [[5.38, 7.68, 5.46], [9.06, 7.53, 10.02], [4.94, 9.66, 1.71], [1.61, 8.55, 2.69], [0.75, 3.5, 6.98], [4.16, 4.75, 7.25]]}}, "density": {"method": "The volume that VASP's r²SCAN gave after the learned potential's quench.", "known_error": "Against 31 measured amorphous metals it was 3% high on average, and its root-mean-square error in a change was 9%.", "g_per_cm3": 7.13}}